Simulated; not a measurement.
{"formula": "Hg3CdS4", "space_group": "I-42m", "property": "point defect", "of": {"defect": "Li on Cd's site"}, "method": {"name": "r²SCAN+rVV10 supercell at one k-point, searched from several starting structures in PBEsol, corrected for its size, and set against HSE06's band edges", "program": "VASP 6.6.1, with our DFT code for the band edges and the permittivity, and pydefect 0.10.1 for the correction", "known_error": "Twenty-four acceptors' levels were 0.26 eV from measured ones on average, and mostly too deep; formation energies were 0.5 eV off for Schottky and Frenkel pairs, nearly all in halides, and a like calculation of neutral oxygen vacancies was 0.8 eV off."}, "notes": ["Charges from +1 to −1 were calculated, in a supercell of 48 atoms whose images lie 11.0 Å apart. There, at one mean-value k-point, away from Γ, VASP relaxed eight defect structures with PBEsol, and then, with r²SCAN+rVV10, the best at each charge that the defect held. A relaxation stops, often at its first step in the second functional, once it is predicted to gain under 4 meV more in the first or 8 meV in the second, and that gain is counted. One that runs out of steps may have up to 50 meV left. The size correction (after Kumagai and Oba) uses a static permittivity of 18.3 to 18.4 by axis, from our DFT code's perturbation theory with r²SCAN. That functional gives this crystal a direct gap of only 0.24 eV, so the permittivity is a rough one, from a coarse k-mesh that avoids the points of high symmetry.", "This Li has no valence electron left to give once the defect's charge is −1, so at +1 the further holes are on the host's atoms, some of which may have formed a new bond. Only the nearest neighbours are listed, so longer bonds may be left out.", "The remaining notes are on the crystal's structure and ground state.", "The ground state's two gaps alone don't show whether spin–orbit coupling has inverted the bands."], "caution": "Some of these results are doubtful; see the notes after them.", "structure": {"cell": {"a": 5.883, "c": 11.767}, "sites": [["Hg", "2a", 0, 0, 0], ["Hg", "4d", 0, 0.5, 0.25], ["Cd", "2b", 0, 0, 0.5], ["S", "8i", 0.2484, 0.2484, 0.3758]], "relaxed_in": "r²SCAN+rVV10", "starting_structure": "a calculated one from the Alexandria database"}, "values": {"host_band_gap_eV": 0.82, "stable_charges": [1, -1], "transition_levels": [{"charges": "+1/-1", "above_valence_band_eV": 0.18, "below_conduction_band_eV": 0.64}], "formation_energy_with_fermi_level_at_valence_band_top_eV": {"+1": 0.52, "-1": 0.89}, "formation_energy_with_fermi_level_in_mid_gap_eV": 0.48, "growth_for_these_energies": {"favours_the_defect": "most", "chemical_potentials_from_elements_at_0_K_eV": {"Li": -2.27, "Cd": -1.57}, "in_equilibrium_with": ["the phases into which the crystal would decompose, in its place", "elemental S", "solid HgS from the Materials Project", "solid Li₂S from the Materials Project"]}}, "ground_state": {"method": "r²SCAN+rVV10", "program": "our DFT code", "energy_above_hull_meV_per_atom": 35, "magnetic_order": "none"}, "notes_on_the_results": {"notes": ["Aligned by the mean electrostatic potential, HSE06's valence-band top lies 0.33 eV below r²SCAN+rVV10's, and its conduction-band bottom 0.30 eV above r²SCAN+rVV10's, whose gap is 0.19 eV with the supercell's settings. These values leave out spin–orbit coupling, which narrows the ground state's gap by 0.05 eV. Unless it is said below, a deep level stays put while those edges move, so its depth changes by that edge's shift.", "The level (+1/−1) takes more than one electron at once (negative U), and there the charge 0 lies 0.16 eV higher by a hydrogen-like estimate.", "At a charge of −1, it has 4 S at 2.43 Å, where Cd had 4 S at 2.53 Å. At a charge of +1, it has 4 S at 2.31 to 2.41 Å, where Cd had 4 S at 2.53 Å, and lies 0.4 Å off the site, and 2 S atoms have moved 1.1 Å off their sites.", "These energies put the crystal 35 meV per atom above its competing phases of other formulas, so it is taken as level with them, which narrows the chemical potentials' range or fixes them.", "The remaining notes are on the crystal's structure and ground state.", "In r²SCAN+rVV10, a gap as narrow as this crystal's is often half the real one, or less."]}, "run_times": {"this_property": ["Our DFT code, r²SCAN single point, 2 runs (8 atoms): 7 s (200 k-points) and 10 s (75 k-points) on 4 vCPUs.", "Our DFT code, r²SCAN single point with band energies, 3 runs (8 atoms): from 7 s (147 k-points, bands at 3 k-points) to 22 s (147 k-points, bands at 70 k-points) on 4 vCPUs, summing to 37 s.", "Our DFT code, HSE06 single point (8 atoms, 75 k-points): 35 s on 16 vCPUs (AMD EPYC).", "Our DFT code, HSE06 single point with band energies (8 atoms, 75 k-points, bands at 3 k-points): 58 s on 16 vCPUs (AMD EPYC).", "Our DFT code, r²SCAN DFPT permittivity and Born charges with their ground state (8 atoms, 75 k-points): 9.1 min on 4 vCPUs (AMD EPYC).", "Our DFT code, r²SCAN DFPT Γ-point phonons with their ground state (8 atoms, 75 k-points): 7.1 min on 16 vCPUs (AMD EPYC).", "pydefect, finite-size charge corrections, 7 runs: 2 s each on 4 vCPUs (AMD EPYC), summing to 14 s.", "Its runs, timed or not, include those on the perfect crystal, and any on an element, but not those behind its hull of competing phases."]}}